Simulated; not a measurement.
{"fragment": "SiH2OH", "formula": "SiH3O", "face": "tetragonal WSi₂(112)", "about": "Part of a network of reactions for the thermal atomic layer deposition of WSi2 on itself. The slab was cut from the crystal at rev-vdW-DF2's lattice (a = 3.226, c = 7.858 Å), and is 8.4 Å thick, with its lowest 57% of atoms held and Si outermost. In rev-vdW-DF2 it had the lowest surface energy of 19 endings of 9 low-index faces that aren't polar, each in its smallest cell, at chemical potentials midway between those of the film's equilibria with its two neighbouring solids. In rev-vdW-DF2's tests of this slab with Cl, CO and an adatom, a finer k-mesh than the energies' moved an energy of adsorption by up to 0.005 eV (0.3%), a wider cell (where the site was the same) by 0.04 eV (2.4%), and more held layers by 0.09 eV (5.5%), where the percentages are of those energies' mean size. Its outer atoms shift off their symmetric places, in patterns that lie within 0.02 eV a cell of one another. The film is taken to be this form of the crystal, though it may grow in another, or be amorphous.", "method": "Plane-wave PAW DFT. rev-vdW-DF2 made the structures and vibrations, from starts that learned potentials proposed, and r²SCAN+rVV10, optB88-vdW and RPBE are single points on those structures. optB88-vdW is close kin to rev-vdW-DF2, so their agreement shows little, and RPBE has no dispersion, so it binds large fragments too weakly. A star marks what is adsorbed. Each fragment is alone in its cell on a clean face, where a film that grows is crowded and rough. Energies are electronic, with no zero-point energy unless they say so. The slab is W24Si60, with its lowest 48 atoms held, in a cell of 1.24 nm² by 25 Å, with a dipole correction. Its k-mesh is 2×2 shifted for structures and 3×3 for energies, which are extrapolated from a Gaussian smearing of 0.2 eV. Each energy had a search for lower electronic states. rev-vdW-DF2's also tested for a magnet, and the other methods have spin only where it found one. Free molecules and solids were relaxed in rev-vdW-DF2 too, in cells and meshes of their own, and each method has one cutoff for them and the slab. Atoms count as bonded within 1.22 times the sum of their covalent radii plus 0.1 Å, and hollows of different stacking aren't told apart. Wavenumbers are with the slab held still, so by the reduced mass the stretch of a bond to one of its atoms is too low, by up to about half where that atom is much the lighter.", "search": "The learned potential PET-MAD relaxed 40 starts, which were made by docking it at random sites. It then tried 16 changes to the lowest. Another learned potential relaxed 96 more starts. DFT relaxed 4 of the proposed structures.", "known_errors": ["Against 9 binding energies of H, O and small molecules on Ru, Rh and Ir, derived from measurements, the mean absolute error was 0.33 eV (29% of the mean size) in rev-vdW-DF2, 0.49 (43%) in r²SCAN+rVV10, 0.33 (29%) in optB88-vdW and 0.29 (25%) in RPBE. In rev-vdW-DF2, all of them were too strong. RPBE's error is mostly that of NH₃ and two alkanes, which it binds too weakly or not at all. In rev-vdW-DF2, 7 differences between them of over 0.2 eV (0.61 on average) were 25% off, and 100% had the right sign. So rev-vdW-DF2 missed our pass mark (0.2 eV and 25%, with differences under 50% off and 85% right in sign). Trends between faces are barely tested. No measured case had a halogen, a precursor or a large ligand, or was on Mo or a compound.", "A random 75 early fragments were searched again, about three times as hard and from another seed. In rev-vdW-DF2 that found a state over 0.1 eV lower (3% of a mean formation energy) in 6 of them, by at most 0.8 eV. The larger ones among them had had about 50 to 65 starts on PET-MAD, where later ones have 112."], "first_starts_that_became_something_else_on_PET-MAD": {"SiH2* + OH*": 6, "SiHOH* + H*": 2}, "formation_energy_eV": {"reaction": "H2O(g) + SiH4(g) → SiH2OH* + 1.5 H2(g)", "rev-vdW-DF2": -1.7, "r²SCAN+rVV10": -1.91, "optB88-vdW": -1.66, "RPBE": -0.92, "range": "0.99 eV, 64% of their mean size (0.25 eV without RPBE)", "signs": "agree"}, "in_rev-vdW-DF2": {"bonded": "O to 1 Si; Si to 2 Si and 1 W", "bonds_to_the_slab_Å": {"O1–Si(s)": [1.81], "Si3–W(s)": [2.52], "Si3–Si(s)": [2.65, 2.87]}, "own_bonds_Å": {"O1–H2": 0.98, "O1–Si3": 1.89, "Si3–H4": 1.5, "Si3–H5": 1.5}, "bader_charge_e": -0.42, "bader_charges_e": {"O1": -1.45, "H2": 0.59, "Si3": 1.75, "H4": -0.66, "H5": -0.65}, "work_function_eV": {"clean": 4.63, "with_it": 4.18}, "d_band_centre_of_the_bonded_atoms_when_clean_eV": -0.31, "largest_move_of_a_slab_atom_Å": 0.32, "poses_and_their_eV_above_it_on_the_structures_mesh": [["O to 1 Si; Si to 2 Si and 1 W", 0.0], ["Si to 1 Si", 0.1], ["Si to 1 Si", 0.15]], "structure_Å": "O1 0.00 0.00 1.70; H2 -0.74 -0.20 2.31; Si3 0.60 1.75 1.32; H4 -0.61 2.46 1.84; H5 1.66 1.92 2.37; Si(s) -0.12 -0.39 -0.07; W(s) 1.16 1.52 -1.13; Si(s) 0.35 3.93 -0.53"}, "doubts": ["Some of these results are doubtful; see the notes after them."], "notes_on_the_results": {"doubts": ["In DFT 1 of its 4 starts didn't stay whole, and the lowest of those became SiH2* + OH*, so this minimum may be a high and short-lived one, whose energy is no guide to how strongly the face binds it."]}, "run_times": ["a search for a fragment's poses with the learned potential PET-MAD (89 atoms): 208 s on 16 vCPUs (AMD EPYC).", "relaxations with a learned potential, and not DFT (89 atoms): 14 s on one shared H100.", "rev-vdW-DF2 relaxation of a slab, 5 runs (84 to 89 atoms): 26 to 201 s each on 16 vCPUs (AMD EPYC).", "rev-vdW-DF2 single point on a slab, with a search for lower electronic states, 3 runs (84 to 89 atoms): 16 to 264 s each on 16 vCPUs (AMD EPYC).", "r²SCAN+rVV10 single point on a slab, with a search for lower electronic states, 2 runs (84 to 89 atoms): 82 to 148 s each on 16 vCPUs (AMD EPYC).", "optB88-vdW single point on a slab, with a search for lower electronic states, 2 runs (84 to 89 atoms): 29 to 54 s each on 16 vCPUs (AMD EPYC).", "RPBE single point on a slab, with a search for lower electronic states, 2 runs (84 to 89 atoms): 19 to 41 s each on 16 vCPUs (AMD EPYC).", "rev-vdW-DF2 force constants of an adsorbate by finite differences in the DFT code (89 atoms): 441 s on 16 vCPUs (AMD EPYC)."]}